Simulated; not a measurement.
{"series": "Ions by the loss of H from SbHₙ, in the gas", "what_changes": "the number of H ligands, n", "about": "These values are gathered from the members' own records, and the series may have further members that aren't given here. A pair of members is compared in the methods that have both. The methods disagree on it if two put it in opposite orders, each by more than any stated margin, and it's otherwise too close to tell if one is within that margin. Signs are counted likewise. A percentage is null where the mean size is within the margin. Agreement between methods doesn't show that they're right.", "quantities": [{"quantity": "the threshold at 0 K of dissociative attachment, with the electron on what is lost, in eV", "methods_and_checks": ["A threshold is the least energy that an electron has to bring for the parts at rest, with no barrier or resonance calculated, and a negative one means that the step gives out energy. Single points in PySCF, in a triple-zeta basis with diffuse functions (quadruple zeta for CCSD(T)), on ωB97X-D3(BJ) structures, with a shared spin–orbit shift and, unless the value is vertical, zero-point energy. A member may never have been made. Each ion has the lowest form that any start reached. Other isomers weren't searched for, and may lie lower. Thresholds of attachment aren't checked against measurements."], "members": [{"member": "e⁻ + SbH → Sb + H⁻", "ωB97M-V": 1.76, "PBE0-D3(BJ)": 1.88, "r²SCAN-D4": 1.85, "B2GP-PLYP-D3(BJ)": 1.9, "CCSD(T)": 1.69}, {"member": "e⁻ + SbH2 → SbH + H⁻", "ωB97M-V": 1.87, "PBE0-D3(BJ)": 1.98, "r²SCAN-D4": 1.92, "B2GP-PLYP-D3(BJ)": 2.03, "CCSD(T)": 1.85}, {"member": "e⁻ + SbH3 → SbH2 + H⁻", "ωB97M-V": 2.01, "PBE0-D3(BJ)": 2.13, "r²SCAN-D4": 2.05, "B2GP-PLYP-D3(BJ)": 2.19, "CCSD(T)": 2.05}], "agreement": {"margin": 0.05, "all methods": {"on_each_member's_sign": {"agree": 3, "disagree": 0}, "on_each_pair's_order": {"agree": 3, "disagree": 0}}, "PBE0-D3(BJ) against ωB97M-V": {"on_each_member's_sign": {"agree": 3, "disagree": 0}, "on_each_pair's_order": {"agree": 3, "disagree": 0}, "mean_difference": 0.117, "mean_absolute_difference_as_percent_of_the_mean_size": 6.2, "mean_absolute_difference_in_changes_between_members_as_percent_of_their_mean_size": 4.0}, "r²SCAN-D4 against ωB97M-V": {"on_each_member's_sign": {"agree": 3, "disagree": 0}, "on_each_pair's_order": {"agree": 3, "disagree": 0}, "mean_difference": 0.06, "mean_absolute_difference_as_percent_of_the_mean_size": 3.2, "mean_absolute_difference_in_changes_between_members_as_percent_of_their_mean_size": 20.0}, "B2GP-PLYP-D3(BJ) against ωB97M-V": {"on_each_member's_sign": {"agree": 3, "disagree": 0}, "on_each_pair's_order": {"agree": 3, "disagree": 0}, "mean_difference": 0.16, "mean_absolute_difference_as_percent_of_the_mean_size": 8.5, "mean_absolute_difference_in_changes_between_members_as_percent_of_their_mean_size": 16.0}, "CCSD(T) against ωB97M-V": {"on_each_member's_sign": {"agree": 3, "disagree": 0}, "on_each_pair's_order": {"agree": 3, "disagree": 0}, "mean_difference": -0.0167, "mean_absolute_difference_as_percent_of_the_mean_size": 2.3, "mean_absolute_difference_in_changes_between_members_as_percent_of_their_mean_size": 44.0}}}, {"quantity": "the threshold at 0 K of dissociative ionisation, in eV", "methods_and_checks": ["A threshold is the least energy that an electron has to bring for the parts at rest, with no barrier or resonance calculated, and a negative one means that the step gives out energy. Single points in PySCF, in a triple-zeta basis with diffuse functions (quadruple zeta for CCSD(T)), on ωB97X-D3(BJ) structures, with a shared spin–orbit shift and, unless the value is vertical, zero-point energy. A member may never have been made. Each ion has the lowest form that any start reached. Other isomers weren't searched for, and may lie lower. The check that follows covers only the members that are marked as within it. On 16 measured thresholds of dissociative ionisation (of halomethanes, three hydrides and three carbonyls), ωB97M-V is off by a mean of 0.25 eV (2.1%), which passes the limit of 3% that was set beforehand, as do its trends."], "members": [{"member": "e⁻ + SbH → Sb⁺ + H + 2 e⁻", "note": "One determinant may give only part of the spin–orbit lowering of the free Sb⁺, so thresholds that produce it may be too high.", "ωB97M-V": 11.1, "PBE0-D3(BJ)": 11.2, "r²SCAN-D4": 11.4, "B2GP-PLYP-D3(BJ)": 11.02, "CCSD(T)": 11.12}, {"member": "e⁻ + SbH2 → SbH⁺ + H + 2 e⁻", "ωB97M-V": 11.21, "PBE0-D3(BJ)": 11.27, "r²SCAN-D4": 11.44, "B2GP-PLYP-D3(BJ)": 11.12, "CCSD(T)": 11.2}, {"member": "e⁻ + SbH3 → SbH2⁺ + H + 2 e⁻", "ωB97M-V": 11.41, "PBE0-D3(BJ)": 11.45, "r²SCAN-D4": 11.6, "B2GP-PLYP-D3(BJ)": 11.31, "CCSD(T)": 11.37}], "agreement": {"margin": 0.05, "all methods": {"on_each_member's_sign": {"agree": 3, "disagree": 0}, "on_each_pair's_order": {"agree": 2, "disagree": 0, "too_close_to_tell": 1}}, "PBE0-D3(BJ) against ωB97M-V": {"on_each_member's_sign": {"agree": 3, "disagree": 0}, "on_each_pair's_order": {"agree": 3, "disagree": 0}, "mean_difference": 0.0667, "mean_absolute_difference_as_percent_of_the_mean_size": 0.6, "mean_absolute_difference_in_changes_between_members_as_percent_of_their_mean_size": 19.4}, "r²SCAN-D4 against ωB97M-V": {"on_each_member's_sign": {"agree": 3, "disagree": 0}, "on_each_pair's_order": {"agree": 2, "disagree": 0, "too_close_to_tell": 1}, "mean_difference": 0.24, "mean_absolute_difference_as_percent_of_the_mean_size": 2.1, "mean_absolute_difference_in_changes_between_members_as_percent_of_their_mean_size": 35.5}, "B2GP-PLYP-D3(BJ) against ωB97M-V": {"on_each_member's_sign": {"agree": 3, "disagree": 0}, "on_each_pair's_order": {"agree": 3, "disagree": 0}, "mean_difference": -0.09, "mean_absolute_difference_as_percent_of_the_mean_size": 0.8, "mean_absolute_difference_in_changes_between_members_as_percent_of_their_mean_size": 6.5}, "CCSD(T) against ωB97M-V": {"on_each_member's_sign": {"agree": 3, "disagree": 0}, "on_each_pair's_order": {"agree": 3, "disagree": 0}, "mean_difference": -0.01, "mean_absolute_difference_as_percent_of_the_mean_size": 0.2, "mean_absolute_difference_in_changes_between_members_as_percent_of_their_mean_size": 19.4}}}, {"quantity": "the threshold at 0 K of dissociative attachment, with the electron on what remains, in eV", "methods_and_checks": ["A threshold is the least energy that an electron has to bring for the parts at rest, with no barrier or resonance calculated, and a negative one means that the step gives out energy. Single points in PySCF, in a triple-zeta basis with diffuse functions (quadruple zeta for CCSD(T)), on ωB97X-D3(BJ) structures, with a shared spin–orbit shift and, unless the value is vertical, zero-point energy. A member may never have been made. Each ion has the lowest form that any start reached. Other isomers weren't searched for, and may lie lower. Thresholds of attachment aren't checked against measurements."], "members": [{"member": "e⁻ + SbH → Sb⁻ + H", "ωB97M-V": 1.45, "PBE0-D3(BJ)": 1.41, "r²SCAN-D4": 1.45, "B2GP-PLYP-D3(BJ)": 1.44, "CCSD(T)": 1.43}, {"member": "e⁻ + SbH2 → SbH⁻ + H", "ωB97M-V": 1.37, "PBE0-D3(BJ)": 1.32, "r²SCAN-D4": 1.37, "B2GP-PLYP-D3(BJ)": 1.36, "CCSD(T)": 1.35}, {"member": "e⁻ + SbH3 → SbH2⁻ + H", "ωB97M-V": 1.46, "PBE0-D3(BJ)": 1.41, "r²SCAN-D4": 1.45, "B2GP-PLYP-D3(BJ)": 1.46, "CCSD(T)": 1.44}], "agreement": {"margin": 0.05, "all methods": {"on_each_member's_sign": {"agree": 3, "disagree": 0}, "on_each_pair's_order": {"agree": 2, "disagree": 0, "too_close_to_tell": 1}}, "PBE0-D3(BJ) against ωB97M-V": {"on_each_member's_sign": {"agree": 3, "disagree": 0}, "on_each_pair's_order": {"agree": 2, "disagree": 0, "too_close_to_tell": 1}, "mean_difference": -0.0467, "mean_absolute_difference_as_percent_of_the_mean_size": 3.3, "mean_absolute_difference_in_changes_between_members_as_percent_of_their_mean_size": 11.1}, "r²SCAN-D4 against ωB97M-V": {"on_each_member's_sign": {"agree": 3, "disagree": 0}, "on_each_pair's_order": {"agree": 2, "disagree": 0, "too_close_to_tell": 1}, "mean_difference": -0.00333, "mean_absolute_difference_as_percent_of_the_mean_size": 0.2, "mean_absolute_difference_in_changes_between_members_as_percent_of_their_mean_size": 11.1}, "B2GP-PLYP-D3(BJ) against ωB97M-V": {"on_each_member's_sign": {"agree": 3, "disagree": 0}, "on_each_pair's_order": {"agree": 2, "disagree": 0, "too_close_to_tell": 1}, "mean_difference": -0.00667, "mean_absolute_difference_as_percent_of_the_mean_size": 0.5, "mean_absolute_difference_in_changes_between_members_as_percent_of_their_mean_size": 11.1}, "CCSD(T) against ωB97M-V": {"on_each_member's_sign": {"agree": 3, "disagree": 0}, "on_each_pair's_order": {"agree": 2, "disagree": 0, "too_close_to_tell": 1}, "mean_difference": -0.02, "mean_absolute_difference_as_percent_of_the_mean_size": 1.4, "mean_absolute_difference_in_changes_between_members_as_percent_of_their_mean_size": 0.0}}}]}